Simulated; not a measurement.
{"property": "hyperfine couplings of a paramagnetic defect, as ESR and ENDOR would see them", "host": "α-Al₂O₃", "formula": "Al2O3", "defect": "C on a site of O next to C on a site of O", "symbol": "C_O–C_O", "charge": 0, "spin_S": "1", "method": "Every coupling is calculated by DFT, and not measured, in the plane-wave PAW program VASP 6.6.1 (a patched build), with the tensors as in Szász, Hornos, Marsman and Gali (Phys. Rev. B 88, 075202). Each is under its method's name: the screened hybrid HSE06; DD-PBE0, an unscreened hybrid with a share of 1/ε∞ = 0.322 of exact exchange (with ε∞ from r²SCAN in our DFT code); the meta-GGA r²SCAN; or the GGA PBEsol. With less exact exchange a trapped carrier tends to spread further. The cell has 190 sites, on r²SCAN's lattice from our DFT code, with the Γ point alone, a cutoff of 400 eV and the PAW files Al_GW, C and O. The starting structure and the spin came from an earlier search over sites, shapes and spins, in r²SCAN and HSE06 in our DFT code. HSE06 relaxed it at that spin, aiming at forces under 0.05 eV/Å. Each method was then made self-consistent at that one structure and spin, from HSE06's orbitals. The contact term includes VASP's perturbative term for the core's polarisation at C and O, which VASP finds with a GGA's potential in every method. It leaves out the frozen core's polarisation at Al. The calculation is scalar-relativistic, with no spin–orbit coupling, and so has no g shift and no orbital term. It has no vibrations either. Nuclear spins, moments and abundances are from EasySpin's table, after Stone (IAEA INDC(NDS)-0658 and 0650).", "lab_check": "For nuclei other than transition-metal guests' own, the method passed its check against 73 measured couplings of 45 centres: HSE06's median error in a coupling's size was 7%, with 65 within 30%. DD-PBE0's was 7%, r²SCAN's 10% and PBEsol's 19%. HSE06's median error in 16 measured quadrupole couplings' sizes was 8%, and 58 of 71 centres had the point group of their source's model. Signs weren't checked, and many of the measured values were read from abstracts or from others' tables. Another 8 measured centres have no finished calculation.", "known_error": "In tests in HSE06 on a few centres, the largest coupling of the atom with the most spin changed by up to 7% in a cell twice as large (5 centres, in SiC, AlN, Si₃N₄ and HfO₂), by up to 3% with a higher cutoff and finer grids (9 centres), and by under 1% when relaxed further (10). In the first two of those tests, weaker couplings changed by up to 11% and 6%. All of those were at the Γ point. For five more centres in smaller cells of InGaZnO₄, In₂O₃ and ZnO, three of them at a mean-value point, the higher cutoff and finer grids changed none by over 4%. In narrower gaps the spin reaches further, and the errors are larger: for Se⁺ in Si, in PBEsol, 512 sites on a mesh changed the nearest Si's coupling by about 20%, and a weaker one by over a factor of two. Each PAW file was tested on a few small radicals or free ions, against all-electron X2C in PySCF in the same functional, with the coupling's operator by our own code. Each isotope below has VASP's error in a for the worst test with s-like spin, and for the worst with pure p or d spin, whose a comes from polarisation alone, where there was such a test. Those errors are percentages of the all-electron HSE06 value, and a positive one lies on the side away from zero. With p or d spin, much of r²SCAN's and PBEsol's difference from HSE06 in a is this error in the core's treatment, so b and the atoms' spins compare the functionals more fairly. The field gradients weren't tested in that way. Quadrupole couplings of B, Zn, Ga, Ge and In may be somewhat off. Searching 61 defects again, with three times the random moves, found a lower state at 7 of their 183 stable charges (4%).", "definitions": "Couplings are for H = S·A·I, with the state's whole spin S, and include the sign of the isotope's magnetic moment. The isotropic part a is the contact term. The axial part b is half of the dipolar principal value of largest size, so an axial tensor has a + 2b along its axis and a − b across it. At g = 2, 28.0 MHz splits a line by 1 mT. Vzz is the electric field gradient's principal value of largest size, and η is |Vxx − Vyy|/|Vzz|. In the methods other than HSE06, b and Vzz are from the principal values whose axes lie nearest to HSE06's. An atom's spin is the net spin, in electrons, of all the space that is nearer to it than to any other atom, so a vacancy's is shared among its neighbours. The parts by angular momentum are those within its PAW sphere, which misses much of a diffuse orbital and can take in some of a neighbour's. Places are in Å from the defect's middle. They and the axes are in the Cartesian frame of the primitive cell below. A small v is a vacancy.", "notes": ["Another state, with S = 0, was relaxed too, and in HSE06 lies 0.12 eV above this one.", "The quadrupole coupling of Al may be somewhat too small, through its PAW file."], "structure_in_HSE06": {"in_words": "One C lies 0.77 Å from a 4-fold site of O, with 1 C at 1.43 Å and 3 Al at 1.94 to 2.06 Å. One C lies 0.58 Å from a 4-fold site of O, with 1 C at 1.43 Å and 4 Al at 1.97 to 2.33 Å. Those two atoms are 1.43 Å apart.", "atoms_as_element_x_y_z_spin": ["C 0.18 0.40 0.56 0.70", "C -0.18 -0.40 -0.56 0.60", "Al 1.42 -1.07 0.39 0.10", "Al -1.14 0.71 -1.86 0.07", "Al -1.20 0.55 1.98 0.06", "Al -1.14 -2.15 -0.09 0.08", "Al 1.30 1.91 -0.28 0.07", "Al 1.34 -0.67 -2.31 0.06", "O -0.38 2.22 -1.10 0.02", "O 2.16 0.52 -1.13 0.03"]}, "spin_on_all_atoms_by_element": {"HSE06": {"Al": 0.44, "C": 1.3, "O": 0.26}, "DD-PBE0": {"Al": 0.44, "C": 1.31, "O": 0.25}, "r²SCAN": {"Al": 0.44, "C": 1.29, "O": 0.27}, "PBEsol": {"Al": 0.46, "C": 1.24, "O": 0.3}}, "isotopes": {"¹³C": {"I": "1/2", "γ/2π_MHz/T": 10.708, "natural_abundance_percent": 1.07, "tests_on_radicals": {"with s-like spin": {"all_electron_a_in_HSE06_MHz": 288, "VASP's_error_percent": {"HSE06": 1, "r²SCAN": 9, "PBEsol": 5}}, "with pure p spin": {"all_electron_a_in_HSE06_MHz": 83.2, "VASP's_error_percent": {"HSE06": 5, "r²SCAN": 40, "PBEsol": 19}}, "VASP's_error_in_b_in_HSE06_percent": 3}}, "²⁷Al": {"I": "5/2", "γ/2π_MHz/T": 11.103, "Q_barn": 0.1466, "natural_abundance_percent": 100.0, "tests_on_radicals": {"with s-like spin": {"all_electron_a_in_HSE06_MHz": 640, "VASP's_error_percent": {"HSE06": -1, "r²SCAN": -5, "PBEsol": 0}}, "with pure p spin": {"all_electron_a_in_HSE06_MHz": -118, "VASP's_error_percent": {"HSE06": 4, "r²SCAN": 11, "PBEsol": -4}}, "VASP's_error_in_b_in_HSE06_percent": 0}}, "¹⁷O": {"I": "5/2", "γ/2π_MHz/T": -5.774, "Q_barn": -0.0256, "natural_abundance_percent": 0.038, "tests_on_radicals": {"with s-like spin": {"all_electron_a_in_HSE06_MHz": -275, "VASP's_error_percent": {"HSE06": 3, "r²SCAN": 15, "PBEsol": 6}}, "with pure p spin": {"all_electron_a_in_HSE06_MHz": -58.8, "VASP's_error_percent": {"HSE06": 5, "r²SCAN": 69, "PBEsol": 19}}, "VASP's_error_in_b_in_HSE06_percent": 2}}}, "about_the_shells": "No symmetry was imposed on the runs. The approximate point group has those of the crystal's operations that keep the nearby atoms within 0.07 Å (0.2 Å in a flexible network, if its bonds match), and the main spins and their couplings within 15%, in HSE06 or on a mesh if one was run. Spins and tensors are averaged over it, since the supercell and its k-point often have less symmetry than the defect. Where they split like nuclei by more than that, the group found is too low. A shell is the nuclei of one element that lie about as far from the defect's middle and whose principal values match within about 5% of the largest, by symmetry or by chance. Its values are their mean, and its place, neighbours and axis are those of one of them. Only the defect's own atoms, those with the most spin and the most strongly coupled are given, and none that lies nearly as close to the defect's image in the next cell. The values are for one frozen structure, whose spin can be gathered on fewer atoms than ESR finds. A real centre that hops or tunnels between like distortions shows their average, and one on another of the host's sites may differ.", "approximate_point_group": "C1", "shells": [{"nucleus": "¹³C", "count": 1, "role": "the defect's own and the one with the most spin in HSE06", "place_Å": "0.18 0.40 0.56", "neighbours": "1 C at 1.43 Å and 3 Al at 1.94 to 2.06 Å", "spin_on_each_atom": {"HSE06": 0.7, "DD-PBE0": 0.707, "r²SCAN": 0.701, "PBEsol": 0.668}, "spin_in_its_sphere_in_HSE06": {"s": 0.017, "p": 0.366}, "isotropic_a_MHz": {"HSE06": 15.8, "DD-PBE0": 18.0, "r²SCAN": 36.8}, "core's_part_of_a_in_HSE06_MHz": -39.1, "axial_b_MHz": {"HSE06": -17.5, "DD-PBE0": -17.7, "r²SCAN": -17.9, "PBEsol": -16.2}, "principal_values_in_HSE06_MHz": [49.6, -19.2, 17.1]}, {"nucleus": "¹³C", "count": 1, "role": "the defect's own", "place_Å": "-0.18 -0.40 -0.56", "from_the_nearest_atom_with_the_most_spin_Å": 1.43, "neighbours": "1 C at 1.43 Å and 3 Al at 1.97 to 2.05 Å", "spin_on_each_atom": {"HSE06": 0.596, "DD-PBE0": 0.601, "r²SCAN": 0.595, "PBEsol": 0.575}, "spin_in_its_sphere_in_HSE06": {"s": 0.011, "p": 0.305}, "isotropic_a_MHz": {"HSE06": 2.93, "DD-PBE0": 4.02, "r²SCAN": 19.2}, "core's_part_of_a_in_HSE06_MHz": -33.0, "axial_b_MHz": {"HSE06": -14.7, "DD-PBE0": -14.9, "r²SCAN": -15.0, "PBEsol": -13.7}, "principal_values_in_HSE06_MHz": [31.6, -26.5, 3.69]}, {"nucleus": "²⁷Al", "count": 1, "place_Å": "-1.14 -2.15 -0.09", "from_the_nearest_atom_with_the_most_spin_Å": 2.95, "neighbours": "5 O at 1.86 to 2.02 Å and 1 C at 2.05 Å", "spin_on_each_atom": {"HSE06": 0.08, "DD-PBE0": 0.081, "r²SCAN": 0.08, "PBEsol": 0.08}, "spin_in_its_sphere_in_HSE06": {"s": 0.021, "p": 0.028, "d": 0.012}, "isotropic_a_MHz": {"HSE06": 93.7, "DD-PBE0": 93.6, "r²SCAN": 93.8, "PBEsol": 95.9}, "axial_b_MHz": {"HSE06": 6.41, "DD-PBE0": 6.48, "r²SCAN": 6.33, "PBEsol": 6.09}, "principal_values_in_HSE06_MHz": [106, 87.5, 87.0], "axis_of_b_in_HSE06": "0.45 0.85 -0.28", "quadrupole_coupling_eQVzz/h_MHz": {"HSE06": -5.04, "DD-PBE0": -5.09, "r²SCAN": -4.99, "PBEsol": -4.88}, "η_in_HSE06": 0.72}, {"nucleus": "²⁷Al", "count": 1, "place_Å": "-1.14 0.71 -1.86", "from_the_nearest_atom_with_the_most_spin_Å": 2.78, "neighbours": "5 O at 1.87 to 2.02 Å and 1 C at 1.97 Å", "spin_on_each_atom": {"HSE06": 0.066, "DD-PBE0": 0.066, "r²SCAN": 0.065, "PBEsol": 0.069}, "spin_in_its_sphere_in_HSE06": {"s": 0.02, "p": 0.024, "d": 0.011}, "isotropic_a_MHz": {"HSE06": 91.3, "DD-PBE0": 90.1, "r²SCAN": 90.6, "PBEsol": 97.0}, "axial_b_MHz": {"HSE06": 5.74, "DD-PBE0": 5.72, "r²SCAN": 5.61, "PBEsol": 5.75}, "principal_values_in_HSE06_MHz": [103, 85.7, 85.3], "axis_of_b_in_HSE06": "0.50 -0.61 0.61", "quadrupole_coupling_eQVzz/h_MHz": {"HSE06": -7.91, "DD-PBE0": -8.05, "r²SCAN": -7.84, "PBEsol": -7.43}, "η_in_HSE06": 0.51}, {"nucleus": "²⁷Al", "count": 2, "place_Å": "-1.20 0.55 1.98", "from_the_nearest_atom_with_the_most_spin_Å": 1.98, "neighbours": "5 O at 1.86 to 2.01 Å and 1 C at 1.98 Å", "spin_on_each_atom": {"HSE06": 0.067, "DD-PBE0": 0.067, "r²SCAN": 0.066, "PBEsol": 0.068}, "spin_in_its_sphere_in_HSE06": {"s": 0.017, "p": 0.025, "d": 0.012}, "isotropic_a_MHz": {"HSE06": 75.5, "DD-PBE0": 74.9, "r²SCAN": 75.1, "PBEsol": 79.2}, "axial_b_MHz": {"HSE06": 5.95, "DD-PBE0": 5.97, "r²SCAN": 5.82, "PBEsol": 5.81}, "principal_values_in_HSE06_MHz": [87.4, 69.7, 69.4], "axis_of_b_in_HSE06": "0.74 -0.06 -0.67", "quadrupole_coupling_eQVzz/h_MHz": {"HSE06": -7.46, "DD-PBE0": -7.55, "r²SCAN": -7.33, "PBEsol": -7.14}, "η_in_HSE06": 0.78}, {"nucleus": "²⁷Al", "count": 1, "place_Å": "1.34 -0.67 -2.31", "from_the_nearest_atom_with_the_most_spin_Å": 3.28, "neighbours": "5 O at 1.86 to 2.06 Å", "spin_on_each_atom": {"HSE06": 0.058, "DD-PBE0": 0.058, "r²SCAN": 0.058, "PBEsol": 0.057}, "spin_in_its_sphere_in_HSE06": {"s": 0.007, "p": 0.015, "d": 0.009}, "isotropic_a_MHz": {"HSE06": 30.5, "DD-PBE0": 29.8, "r²SCAN": 31.9, "PBEsol": 34.7}, "axial_b_MHz": {"HSE06": 4.08, "DD-PBE0": 4.11, "r²SCAN": 4.06, "PBEsol": 3.93}, "principal_values_in_HSE06_MHz": [38.6, 26.4, 26.3], "axis_of_b_in_HSE06": "-0.70 -0.03 0.72", "quadrupole_coupling_eQVzz/h_MHz": {"HSE06": -5.04, "DD-PBE0": -5.1, "r²SCAN": -4.79, "PBEsol": -4.75}, "η_in_HSE06": 0.68}, {"nucleus": "²⁷Al", "count": 1, "place_Å": "1.42 -1.07 0.39", "from_the_nearest_atom_with_the_most_spin_Å": 1.94, "neighbours": "3 O at 1.77 to 1.83 Å and 2 C at 1.94 to 1.98 Å", "spin_on_each_atom": {"HSE06": 0.098, "DD-PBE0": 0.098, "r²SCAN": 0.096, "PBEsol": 0.1}, "spin_in_its_sphere_in_HSE06": {"s": 0.001, "p": 0.03, "d": 0.029}, "isotropic_a_MHz": {"HSE06": -0.28, "DD-PBE0": -2.16, "r²SCAN": 2.71, "PBEsol": 11.2}, "axial_b_MHz": {"HSE06": 6.97, "DD-PBE0": 7.04, "r²SCAN": 6.91, "PBEsol": 6.65}, "principal_values_in_HSE06_MHz": [13.7, -8.37, -6.13], "axis_of_b_in_HSE06": "-0.04 0.70 0.71", "quadrupole_coupling_eQVzz/h_MHz": {"HSE06": -10.5, "DD-PBE0": -10.7, "r²SCAN": -10.0, "PBEsol": -9.9}, "η_in_HSE06": 0.83}, {"nucleus": "¹⁷O", "count": 1, "place_Å": "2.08 -2.07 -0.99", "from_the_nearest_atom_with_the_most_spin_Å": 3.48, "neighbours": "4 Al at 1.83 to 2.06 Å", "spin_on_each_atom": {"HSE06": 0.024, "DD-PBE0": 0.024, "r²SCAN": 0.025, "PBEsol": 0.026}, "spin_in_its_sphere_in_HSE06": {"s": 0.002, "p": 0.015}, "isotropic_a_MHz": {"HSE06": -9.19, "DD-PBE0": -9.24, "r²SCAN": -10.1, "PBEsol": -9.07}, "core's_part_of_a_in_HSE06_MHz": 1.23, "axial_b_MHz": {"HSE06": -1.86, "DD-PBE0": -1.85, "r²SCAN": -1.97, "PBEsol": -1.9}, "principal_values_in_HSE06_MHz": [-12.9, -7.36, -7.31], "axis_of_b_in_HSE06": "0.79 -0.61 -0.02", "quadrupole_coupling_eQVzz/h_MHz": {"HSE06": 2.02, "DD-PBE0": 2.02, "r²SCAN": 1.93, "PBEsol": 1.89}, "η_in_HSE06": 0.75}], "zero_field_splitting": {"about": "It's for H = D(Sz² − S(S+1)/3) + E(Sx² − Sy²), and has only the electrons' magnetic dipole interaction, in one spin-polarised determinant. That leaves out spin–orbit coupling, which matters beside heavier atoms, or where two spins share one atom or a diatomic. It isn't corrected for spin contamination, which can change it by tens of per cent. A D or an E under about 150 MHz can be wholly the supercell's, and where E is near D/3, D's sign means little. Unless symmetry makes it zero, a small E beside a large D is rough, and is given only as a bound. It missed its check against 8 measured centres in diamond, SiC and h-BN: HSE06's median error in D's size was 42%, with 6 too large, and PBEsol's was 23%.", "D_MHz": {"HSE06": 8277, "DD-PBE0": 8452, "r²SCAN": 8491, "PBEsol": 7254}, "axis_in_HSE06": "0.24 0.57 0.78"}, "agreement_between_methods": {"about": "Each is against HSE06. The overlap is 1 − Σ|s − s′|/Σ(|s| + |s′|) over all atoms, and is 1 where their spins are the same. The counts and the mean are over the shells above that have a principal value of 5 MHz or more in HSE06, and the mean is of the changes' sizes, in the principal value whose axis lies nearest to that of HSE06's largest.", "DD-PBE0": {"overlap_of_the_atoms'_spins": 0.99, "shells_with_the_same_sign_of_a": "8 of 8", "same_strongest_shell": true, "mean_change_in_the_largest_principal_value_percent": 4}, "r²SCAN": {"overlap_of_the_atoms'_spins": 0.99, "shells_with_the_same_sign_of_a": "7 of 8", "same_strongest_shell": true, "mean_change_in_the_largest_principal_value_percent": 17}, "PBEsol": {"overlap_of_the_atoms'_spins": 0.97, "shells_with_the_same_sign_of_a": "7 of 8", "same_strongest_shell": false, "mean_change_in_the_largest_principal_value_percent": 18}}, "host_crystal": {"space_group": "R-3c", "primitive_cell_Å": ["-4.7596 0.0000 0.0000", "2.3798 -4.1219 0.0000", "-2.3798 1.3740 4.3321"], "supercell_matrix": [[-2, -3, -1], [0, 2, -1], [3, 0, -1]], "nearest_image_Å": 12.7}, "run_times": ["a rough start in PBEsol or PBEsol+U, an HSE06 relaxation, and the couplings in HSE06 and then in the three other methods, in VASP (190 atoms): 2,760 s on 16 vCPUs (Intel Xeon).", "a rough start in PBEsol or PBEsol+U and an HSE06 relaxation of the other state, in VASP (190 atoms): 11,612 s on 16 vCPUs (Intel Xeon)."]}